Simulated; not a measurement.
{"formula": "C14H17NO", "space_group": "P-1", "property": "Bader charges", "method": {"name": "r²SCAN+rVV10, with Bader's analysis of the density", "program": "our DFT code", "known_error": "In our tests on over 100 crystals, our DFT code's and VASP's mean charges of an element differed by 0.01 e in the median, and by about 0.3 e at most, in perchlorates, where our DFT code's match a calculation with all the electrons."}, "notes": ["Sites are numbered by element in the order of the structure's list, and are given only where an element's atoms differ by 0.05 e or more.", "A Bader charge is not an oxidation state: in a salt it's usually smaller, and in an alloy it also counts how the atoms share the space.", "Our own script averages the atoms' charges, and gives any maximum of the density on a bond between two like atoms of a non-metal or metalloid to those atoms.", "The remaining notes are on the crystal's structure and ground state.", "In a crystal of molecules, the gap in r²SCAN+rVV10 was typically 35 to 45% narrower than by G₀W₀ in our tests."], "structure": {"cell": {"a": 6.554, "b": 8.225, "c": 11.072, "alpha": 68.45, "beta": 81.39, "gamma": 81.85}, "sites": [["C", "2i", 0.0008, 0.2688, 0.4317], ["C", "2i", 0.0308, 0.7493, 0.7849], ["C", "2i", 0.0377, 0.1997, 0.6716], ["C", "2i", 0.0467, 0.2591, 0.0889], ["C", "2i", 0.0865, 0.7734, 0.9972], ["C", "2i", 0.0899, 0.2791, 0.2983], ["C", "2i", 0.1232, 0.1828, 0.5429], ["C", "2i", 0.1968, 0.8066, 0.3061], ["C", "2i", 0.1938, 0.6593, 0.5475], ["C", "2i", 0.2522, 0.2976, 0.0426], ["C", "2i", 0.2932, 0.3195, 0.2502], ["C", "2i", 0.3001, 0.6644, 0.4174], ["C", "2i", 0.3409, 0.3053, 0.9079], ["C", "2i", 0.3715, 0.3282, 0.1247], ["H", "2i", 0.0017, 0.8567, 0.0489], ["H", "2i", 0.0753, 0.3263, 0.6705], ["H", "2i", 0.1146, 0.0971, 0.7495], ["H", "2i", 0.1374, 0.6497, 0.0722], ["H", "2i", 0.1872, 0.786, 0.7482], ["H", "2i", 0.2241, 0.8357, 0.9413], ["H", "2i", 0.233, 0.9352, 0.3004], ["H", "2i", 0.2407, 0.3925, 0.835], ["H", "2i", 0.2565, 0.7924, 0.2128], ["H", "2i", 0.279, 0.59, 0.6317], ["H", "2i", 0.2984, 0.5349, 0.4098], ["H", "2i", 0.3554, 0.1763, 0.8981], ["H", "2i", 0.3916, 0.3433, 0.3111], ["H", "2i", 0.4637, 0.684, 0.4112], ["H", "2i", 0.494, 0.3531, 0.8834], ["H", "2i", 0.4688, 0.0354, 0.4007], ["H", "2i", 0.5294, 0.3604, 0.0895], ["O", "2i", 0.404, 0.0207, 0.6343], ["N", "2i", 0.2983, 0.0971, 0.5242]], "relaxed_in": "r²SCAN+rVV10", "starting_structure": "a measured one from the Crystallography Open Database"}, "values": {"mean_charges_e": {"C": 0.03, "H": 0.06, "O": -0.79, "N": -0.69}, "charges_of_unlike_sites_e": {"C1": -0.02, "C2": -0.05, "C3": 0.01, "C4": -0.02, "C5": -0.03, "C6": -0.02, "C7": 0.65, "C8": 0.04, "C9": -0.06, "C10": -0.02, "C11": -0.05, "C12": 0.02, "C13": -0.02, "C14": -0.05, "H1": 0.02, "H2": 0.03, "H3": 0.05, "H4": 0.04, "H5": 0.07, "H6": 0.02, "H7": 0.03, "H8": 0.02, "H9": 0.01, "H10": 0.03, "H11": 0.01, "H12": 0.03, "H13": 0.04, "H14": 0.03, "H15": 0.02, "H16": 0.62, "H17": 0.04}, "mean_basin_volumes_Å3": {"C": 9.7, "H": 6.2, "O": 15.3, "N": 13.2}}, "ground_state": {"method": "r²SCAN+rVV10", "program": "our DFT code", "energy_above_hull_meV_per_atom": 175, "magnetic_order": "none"}, "notes_on_the_results": {"notes": ["The remaining notes are on the crystal's structure and ground state.", "Its volume ends 10% smaller and its cell's b ends 6% shorter than in the measured structure from which it began. The calculation leaves out thermal and zero-point expansion."]}, "run_times": {"this_property": ["Our DFT code, r²SCAN+rVV10 single point with Bader charges (66 atoms, 72 k-points): 28 s on 16 vCPUs (AMD EPYC)."]}}